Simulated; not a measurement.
{"formula": "Tb3DyN4", "space_group": "Pm-3m", "property": "band gap", "method": {"name": "HSE06, without phonons or spin–orbit coupling", "program": "our DFT code", "known_error": "In our tests on six semiconductors with 4f electrons in the core, HSE06's gap was narrower than the measured one, mostly an edge of absorption, by 0.35 eV on average and by up to 0.6."}, "notes": ["Real 4f levels can lie within the gap, and absorb light below it.", "The remaining notes are on the crystal's structure and ground state.", "Tb and Dy are calculated as trivalent, with their 4f electrons held in the core, so those moments and levels are left out. Their PAW files are pslibrary's, regenerated with an added f projector that was set by agreement with VASP."], "structure": {"cell": {"a": 4.917}, "sites": [["Tb", "3c", 0, 0.5, 0.5], ["Dy", "1a", 0, 0, 0], ["N", "1b", 0.5, 0.5, 0.5], ["N", "3d", 0.5, 0, 0]], "relaxed_in": "r²SCAN", "starting_structure": "a calculated one from the Alexandria database"}, "values": {"band_gap_eV": 0.81, "gap_type": "direct", "valence_top_at": "Γ", "conduction_bottom_at": "Γ", "least_direct_gap_eV": 0.81}, "ground_state": {"method": "r²SCAN", "program": "our DFT code", "energy_above_hull_meV_per_atom": 1, "band_gap_eV": 0.33, "magnetic_order_without_4f_moments": "none"}, "run_times": {"this_property": ["Our DFT code, HSE06 single point (8 atoms, 128 k-points): 21 s on 16 vCPUs (Intel Xeon)."]}}